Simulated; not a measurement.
{"formula": "Y3Ag2Sn", "space_group": "Cmmm", "property": "Bader charges", "method": {"name": "r²SCAN, with Bader's analysis of the density", "program": "our DFT code", "known_error": "In our tests on over 100 crystals, our DFT code's and VASP's mean charges of an element differed by 0.01 e in the median, and by about 0.3 e at most, in perchlorates, where our DFT code's match a calculation with all the electrons."}, "notes": ["Sites are numbered by element in the order of the structure's list, and are given only where an element's atoms differ by 0.05 e or more.", "A Bader charge is not an oxidation state: in a salt it's usually smaller, and in an alloy it also counts how the atoms share the space.", "Our own script averages the atoms' charges, and gives any maximum of the density on a bond between two like atoms of a non-metal or metalloid to those atoms.", "Electrons between the atoms, as in an electride, count as an atom's unless the density has a maximum there.", "The values leave out spin–orbit coupling."], "structure": {"cell": {"a": 5.11, "b": 15.55, "c": 3.761}, "sites": [["Y", "2a", 0, 0, 0], ["Y", "4i", 0, 0.33, 0], ["Ag", "4j", 0, 0.1722, 0.5], ["Sn", "2c", 0.5, 0, 0.5]], "relaxed_in": "r²SCAN", "starting_structure": "a calculated one from the Alexandria database"}, "values": {"mean_charges_e": {"Y": 1.56, "Ag": -1.48, "Sn": -1.73}, "charges_of_unlike_sites_e": {"Y1": 1.53, "Y2": 1.58}, "mean_basin_volumes_Å3": {"Y": 17.5, "Ag": 30.4, "Sn": 36.3}}, "ground_state": {"method": "r²SCAN", "program": "our DFT code", "energy_above_hull_meV_per_atom": 91, "magnetic_order": "none"}, "run_times": {"this_property": ["Our DFT code, r²SCAN single point with Bader charges (6 atoms, 560 k-points): 28 s on 4 vCPUs (Intel Xeon)."]}}